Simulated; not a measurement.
{"formula": "TaPt2Se3", "space_group": "P2_1/m", "property": "optical response and colour of a metal", "method": {"name": "r²SCAN+rVV10", "program": "dft", "known_error": "In our tests on 21 metals, its reflectance near 633 nm missed the measured one by 4 percentage points in the median, but by 19 to 28 in copper, TiN and AuAl₂, and in an earlier test by 38 in VN."}, "notes": ["The spectrum is that of independent particles, without local fields or spin–orbit coupling. The free electrons' damping isn't calculated, but taken as 0.1 eV. The transitions between bands are smeared by 0.1 eV, and their lifetimes, which would smooth peaks and dips, are left out.", "A reflectance is a flat surface's at normal incidence, and the colour is that of its mirror reflection in daylight. They and ε are means over polarisations. The film is free-standing and has that mean ε, and the sunlight is AM1.5G. The sphere is far smaller than the wavelength, and a value for a range is a mean over photon energy.", "Local fields would change ε most for light polarised perpendicular to its layers.", "The lowest plasmon is taken as the first energy at which ε₁ rises through zero with an ε₂ under 2, or under 5 if that zero is sharp. The strongest peak of energy loss can lie far higher. Over 8 eV ε₁ often grazes zero, so the plasmon can be many eV wide, and another zero could have counted. Its energy hasn't been tested against measurement."], "caution": "The crystal's structure or ground state is in some doubt; see the notes after the results.", "values": {"unscreened_plasma_energy_of_free_electrons_eV": 2.44, "least_unscreened_plasma_energy_over_polarisations_eV": 1.11, "polarisation_of_plasmon_and_onset": "in the direction in which the crystal conducts best", "lowest_plasmon_eV": 19.4, "interband_onset_eV": null, "reflectance_percent": {"450 nm": 42, "550 nm": 39, "633 nm": 38, "650 nm": 38}, "permittivity_at_633_nm": {"ε1": 9.4, "ε2": 10}, "interband_ε2": {"0.5 eV": 11, "0.75 eV": 12, "1 eV": 16, "1.25 eV": 14, "1.5 eV": 9.7, "2 eV": 10, "3 eV": 12, "5 eV": 7.8}, "colour_CIELAB": {"L*": 69, "a*": -1, "b*": -4, "C*": 4}, "sunlight_absorbed_by_an_opaque_piece_percent": 59, "daylight_through_a_10_nm_film_percent": 35, "width_of_hyperbolic_range_eV": 0.08, "absorption_of_a_small_sphere_in_water_um2_per_um3": {"400 to 700 nm": 11, "700 to 1350 nm": 5.6}, "mean_interband_ε2_from_800_to_2500_nm": 13}, "structure": {"cell": {"a": 7.317, "b": 3.587, "c": 10.659, "beta": 112.94}, "sites": [["Pt", "2e", 0.0655, 0.25, 0.4332], ["Pt", "2e", 0.4982, 0.25, 0.0924], ["Ta", "2e", 0.2674, 0.25, 0.7031], ["Se", "2e", 0.6416, 0.25, 0.8135], ["Se", "2e", 0.6714, 0.25, 0.4747], ["Se", "2e", 0.879, 0.25, 0.1752]], "relaxed_in": "r²SCAN+rVV10", "starting_structure": "a guess, made by putting other elements into a structure that a learned potential had relaxed, and scaling its cell"}, "ground_state": {"method": "r²SCAN+rVV10", "program": "dft", "energy_above_hull_meV_per_atom": 236, "magnetic_order": "none"}, "notes_on_the_results": {"notes": ["The free electrons' plasma energy is 2.44 eV (3.4 along b, 2.2 at 47° from c and 1.1 at 25° from a). The plasmon is given for light polarised in the direction in which the crystal conducts best. That polarisation's ε₁ first rises through zero at 0.75 eV, but with an ε₂ of 17 that is too damped to count as a plasmon. The lowest zero that is sharp, or has little loss, is the plasmon at 19.40 eV.", "Up to 8 eV, the mean ε₂ of the transitions between bands has local peaks of 16 at 1.0 eV and 14 at 2.8 eV. For light polarised in the direction in which the crystal conducts best, the ε₂ of the transitions between bands is already over 1 at 0.3 eV, the lowest energy that is looked at, so no onset is given. A clear window, in which it stays under 1 just above the plasmon, is looked for only where the plasmon lies under 5 eV.", "At 633 nm, depending on the polarisation, the reflectance runs from 32 to 41%, a contrast of 9 points.", "Between 0.5 and 5 eV, a small sphere of it in water absorbs with its most prominent peak at 1.48 eV, where its cross-section for each volume is 7.6 μm² per μm³ and ε is 2.1 + 11i for the polarisation that absorbs most. By 5 eV that cross-section has risen further, to 49. The sphere's plasmon needs ε₁ near −3.5 and a small ε₂.", "From 0.43 eV to 0.51 eV the crystal is hyperbolic: ε₁ is negative for one polarisation and positive for another, and in both larger in size than ε₂. The loss matters least at 0.47 eV, where ε is −36 + 27i along b and 10 + 9.3i at 8° from a. Its lower end is set by the positive ε₁, and just beyond it ε is 8.5 + 8.9i at 16° from a. Its upper end is set by the positive ε₁, and just beyond it ε is 12 + 12i at 6° from a.", "The remaining notes are on the crystal's structure and ground state.", "The crystal's relaxation moved far from the starting structure."]}, "run_times": {"this_property": ["r²SCAN+rVV10 single point with independent-particle optics (12 atoms, 240 k-points, 120-point k-mesh for the optics, 202 bands, k·p interpolation between the k-points): 43 s on 16 vCPUs (AMD EPYC)."]}}